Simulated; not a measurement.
{"formula": "TlAgTe2", "space_group": "I-4m2", "property": "relaxed structure and ground state", "method": {"name": "PBEsol", "program": "dft", "in_general": "The crystal is relaxed with density functional theory in a plane-wave PAW code, using PBEsol, a GGA functional, with spin. DFT starts from a learned potential's guess (PET-MAD or PET-OMat) where that lies near the starting structure, and from the starting structure too where the guess goes far. A few collinear magnetic orders are tried wherever a moment survives, and the relaxation keeps the starting symmetry unless such an order lowers it. All this is at 0 K, for perfectly ordered crystals, without zero-point energy, spin–orbit coupling, a Hubbard U or long-range dispersion forces."}, "caution": "Some of these results are doubtful; see the notes after them.", "structure": {"cell": {"a": 3.443, "c": 18.872}, "sites": [["Tl", "2a", 0, 0, 0], ["Ag", "2c", 0, 0.5, 0.25], ["Te", "4e", 0, 0, 0.3654]], "relaxed_in": "PBEsol", "starting_structure": "a calculated one from the Materials Project", "before_relaxation": {"space_group": "I-4m2", "cell": {"a": 3.569, "c": 19.01}, "sites": [["Tl", "2a", 0, 0, 0], ["Ag", "2c", 0, 0.5, 0.25], ["Te", "4e", 0, 0, 0.3653]]}}, "values": {"volume_Å3_per_atom": 27.97, "density_g_per_cm3": 8.42, "formation_energy_eV_per_atom": -0.004, "band_gap_eV": 0.0, "magnetic_order": "none"}, "notes_on_the_results": {"notes": ["Relaxed TlAgTe₂: space group I-4m2, 4 atoms in the primitive cell, 27.97 Å³ per atom, 8.42 g/cm³", "Neighbours: Tl has 4 Tl at 3.44 Å and 8 Te at 3.52 Å. Ag has 4 Te at 2.78 Å and 4 Ag at 3.44 Å. Te has 2 Ag at 2.78 Å (77° apart) and 4 Tl at 3.52 Å.", "Formation energy: −0.004 eV per atom, from hcp Tl (space group P6_3/mmc), fcc Ag (space group Fm-3m) and trigonal Te (space group P3_121).", "Magnetism: no moments. No lower state came from starting with parallel spins.", "Band gap (PBEsol): none, so it is a metal. The density of states at the Fermi level, averaged over about 0.1 eV, is 0.37 per eV per atom."], "on_the_method": {"caveats": ["This structure dates from 1964 and is doubtful: its published cell changes greatly when it is relaxed."]}}, "run_times": {"this_calculation": ["The learned potential PET-MAD, first guess at the structure, which DFT may not use (4 atoms): 10 s on 4 vCPUs (AMD EPYC).", "PBEsol single point, 4 runs (4 atoms): from 4 s (100 k-points, spin-polarised) to 14 s (288 k-points, spin-polarised, light settings) on 4 vCPUs, summing to 27 s.", "PBEsol relaxation (4 atoms, 324 k-points, 14 steps): 40 s on 4 vCPUs (AMD EPYC).", "PBEsol relaxation (4 atoms, 2,048 k-points, 14 steps): 2.0 min on 16 vCPUs (Intel Xeon).", "PBEsol single point with band energies (4 atoms, 512 k-points, bands at 198 k-points): 12 s on 4 vCPUs (AMD EPYC).", "Together these used 38 vCPU-minutes."]}}